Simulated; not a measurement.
{"molecule": "TaMeCl4", "what": "How tetrachloro(methyl)tantalum ionises, takes up an electron and breaks into ions, in the gas", "formula": "CH3Cl4Ta", "ligands": {"Me": "methyl"}, "about": "Each species is calculated as one molecule in vacuum, in its lowest form found. Molecules are chosen to fill series, and some have never been made.", "series": ["The ions of TaCl4X, in the gas", "The ions of TaMe₅₋ₙClₙ, in the gas", "The ions of TaMeClₙ, in the gas", "Ions by the loss of X from TaCl4X, in the gas", "Ions by the loss of Me from TaMeClₙ, in the gas", "Ions by the loss of Cl from TaCl4X, in the gas", "Ions by the loss of Cl from TaMeClₙ, in the gas"], "method": {"program": "PySCF 2.15.1, with density fitting. Our own code converges most of its orbitals, by direct minimisation, moves the atoms, and does some of its sums in a faster order.", "structures": "Relaxed in ωB97X-D3(BJ) and def2-TZVP (def2-SVP on C and H past 12 atoms), with core potentials beyond Kr, and with diffuse s and p functions for an anion. Differences of its forces gave the harmonic vibrations. Hirshfeld's charges and spins rest on spherical, spin-restricted Hartree–Fock atoms in their ground configurations, with fractional fillings.", "search": "A neutral's shapes, conformers and spins were searched with the learned potential OrbMol-v2, and then with DFT. Each ion was relaxed in its likely spins, first in def2-SVP, from the neutral's structure, from forms that the potential proposed and, with up to 8 atoms, from stretched and bent ones. It's the lowest form that any start reached, even if its bonds changed. Other isomers weren't searched for, and may lie lower.", "energies": "Differences of single points on those structures, with all electrons and scalar relativity (X2C), in x2c-TZVPPall with diffuse s, p and d functions (on H, x2c-TZVPall with a diffuse s). Each electronic state is the lowest found in ωB97X-D3(BJ), and the other methods start from it. Open shells are unrestricted, and so is a singlet where that was found to lower it. The main method is ωB97M-V, whose VV10 term is added after convergence, and B2GP-PLYP is a double hybrid. Each species has the spin that is lowest in ωB97M-V, unless all three other functionals put another lower. PBE0, and r²SCAN more so, tend to spread a hole or an extra electron too widely, which makes such ions too stable. An anion counts only if it holds its electron, in ωB97M-V and at its own structure, since the energy of one that doesn't depends on the basis.", "CCSD(T)": "On BHandHLYP's determinant of the same state, in x2c-QZVPPall with diffuse s to f functions (on H, x2c-TZVPPall with diffuse s and p). The empty orbitals are cut to the natural ones with fillings over about 10⁻⁴, and MP2 adds the rest. The valence is correlated, with the outer core of groups 1 to 12 and the filled d shell of groups 13 and 14. It isn't extrapolated to a complete basis.", "shared_terms": "Every method's value includes the same spin–orbit shift, from two-component X2C with Boettger's screening, in a split-valence basis, with 30% exact and 70% non-collinear Slater exchange, whose spin part is scaled where a transition metal's spin would otherwise change. In tests that scaling itself lowered a state by up to 0.14 eV (2% of an ionisation energy), and which states had it isn't recorded. The shift can also miss much of a degenerate level's lowering, which matters most in small radicals of heavy metals. Adiabatic values and thresholds are for 0 K, with the same unscaled zero-point energies. Vertical ones have none. An affinity is positive where the anion lies below the neutral.", "neutrals_whose_search_was_refined_in_PBE0-D3(BJ)_in_dft": ["TaMeCl4", "TaCl4", "CH3", "TaMeCl3"]}, "checks_against_measurements": ["On 24 measured vertical ionisation energies of transition metals' compounds (d⁰ and d¹⁰ halides and oxides, metallocenes and two carbonyls), ωB97M-V is off by a mean of 0.22 eV (2.3%), which passes the limit of 5% that was set beforehand, as do its trends. It had no case like this one, so this counts as unchecked.", "On 23 measured adiabatic ionisation energies of transition metals' compounds (small oxides, carbonyls, Cp compounds and three monofluorides), ωB97M-V is off by a mean of 0.22 eV (2.9%), which passes the limit of 5% that was set beforehand, as do its trends. It had no case like this one, so this counts as unchecked.", "On 36 measured adiabatic electron affinities of transition metals' compounds (mostly oxides and carbonyls, with only two halides), ωB97M-V is off by a mean of 0.20 eV (9.8%), which passes the limit of 12% that was set beforehand, as do its trends. It had no case like this one, so this counts as unchecked.", "On 14 measured vertical detachment energies (two thirds of them of metal halides' closed-shell anions), ωB97M-V is off by a mean of 0.13 eV (2.7%), but that is too few to judge. It gave no value for 1 more. Its mean signed error is -2.0%, and its largest is 0.22 eV. Its differences between related molecules are 17% off, and 5 of the 5 that are clearly not zero have the right sign. The other methods' mean errors are PBE0-D3(BJ) 11.1% on 14, r²SCAN-D4 15.0% on 14, B2GP-PLYP-D3(BJ) 5.4% on 14, CCSD(T) 1.2% on 14.", "On 16 measured thresholds of dissociative ionisation (of halomethanes, three hydrides and three carbonyls), ωB97M-V is off by a mean of 0.25 eV (2.1%), which passes the limit of 3% that was set beforehand, as do its trends. It had no case like this one, so this counts as unchecked.", "Vertical affinities and the other thresholds have no check of their own."], "check_of_the_search": "120 of these molecules, of up to 25 atoms, were drawn at random and calculated again from other starts, with twice the search. Of 63 main-group ones, 59 kept their ionisation energies and adiabatic affinity within 0.05 eV (about 0.5% of an ionisation energy), and in 1 a value changed by over 0.2 eV or only one search found the ion. Of 57 with a transition metal, 54 kept their ionisation energies and adiabatic affinity within 0.05 eV (about 0.5% of an ionisation energy), and in none a value changed by over 0.2 eV or only one search found the ion.", "check_in_a_second_code": "Psi4 1.11 repeated ωB97M-V's single points for 56 small molecules drawn at random, from its own first guess and with no search for the electronic state. Of 99 adiabatic ionisation energies and affinities, 88 agree within 0.02 eV (about 0.2% of an ionisation energy, or 1% of an affinity), and 9 differ by over 0.1 eV. In 8 of those Psi4's total energies are the higher, as they would be if it stopped in a higher state. The median difference is 0.3 meV. ", "doubts": ["Some of these results are doubtful; see the notes after them."], "ionisation": {"vertical_ionisation_energy": {"eV": {"ωB97M-V": 10.95, "PBE0-D3(BJ)": 10.6, "r²SCAN-D4": 10.37, "B2GP-PLYP-D3(BJ)": 10.82, "CCSD(T)": 10.89}, "agreement": "They agree on its sign, and span 0.58 eV (5% of ωB97M-V's).", "of_which_eV": {"spin–orbit": -0.01}}, "adiabatic_ionisation_energy": {"eV": {"ωB97M-V": 9.13, "PBE0-D3(BJ)": 9.0, "r²SCAN-D4": 8.87, "B2GP-PLYP-D3(BJ)": 9.0, "CCSD(T)": 9.1}, "agreement": "They agree on its sign, and span 0.26 eV (3% of ωB97M-V's).", "of_which_eV": {"zero-point": -0.03, "spin–orbit": 0.0}}, "the_ion's_relaxation_from_the_neutral's_structure_in_ωB97M-V_eV": -1.79, "the_orbital_that_is_emptied_in_ωB97M-V": {"percent_on": {"Cl 3p": 46, "C 2p": 35, "Ta 5d": 11}, "rms_radius_Å": 2.1, "without_that_electron_it_is_a": "doublet"}}, "attachment": {"vertical_electron_affinity": {"eV": {"ωB97M-V": 2.03, "PBE0-D3(BJ)": 1.88, "r²SCAN-D4": 1.73, "B2GP-PLYP-D3(BJ)": 1.82, "CCSD(T)": 1.91}, "agreement": "They agree on its sign, and span 0.30 eV (15% of ωB97M-V's).", "of_which_eV": {"spin–orbit": 0.12}}, "adiabatic_electron_affinity": {"eV": {"ωB97M-V": 2.33, "PBE0-D3(BJ)": 2.11, "r²SCAN-D4": 1.99, "B2GP-PLYP-D3(BJ)": 2.09, "CCSD(T)": 2.21}, "agreement": "They agree on its sign, and span 0.34 eV (15% of ωB97M-V's).", "of_which_eV": {"zero-point": 0.04, "spin–orbit": 0.07}}, "anion's_vertical_detachment_energy": {"eV": {"ωB97M-V": 2.61, "PBE0-D3(BJ)": 2.41, "r²SCAN-D4": 2.24, "B2GP-PLYP-D3(BJ)": 2.35, "CCSD(T)": 2.45}, "agreement": "They agree on its sign, and span 0.37 eV (14% of ωB97M-V's).", "of_which_eV": {"spin–orbit": 0.08}}, "the_ion's_relaxation_from_the_neutral's_structure_in_ωB97M-V_eV": -0.3, "the_extra_electron's_orbital_in_the_relaxed_anion_in_ωB97M-V": {"percent_on": {"Ta 5d": 72, "Cl 3p": 19, "beyond the free atoms' filled and partly filled shells": 7}, "rms_radius_Å": 1.7, "without_that_electron_it_is_a": "singlet"}}, "breaking": {"a_threshold_is": "The least energy that an electron has to bring, for two parts at rest in their lowest forms. An ion can appear later than that, since no barrier or rate of breaking is calculated, and attachment happens only at the molecule's resonances, which aren't calculated either. A negative threshold means that the step gives out energy. To break a bond into neutrals or an ion pair, an electron usually has to excite the molecule first, which can take several eV more than the energy given. Only the breaks that are listed were calculated, and another, such as one within a ligand or the loss of H2 or HX, may need less.", "breaks": [{"parts": [{"species": "TaCl4", "name": "tantalum tetrachloride", "spins": {"TaCl4": "doublet", "TaCl4⁺": "singlet", "TaCl4⁻": "triplet"}, "in_ωB97M-V_eV": {"adiabatic ionisation energy": 7.26, "adiabatic electron affinity": 1.92}}, {"species": "CH3", "name": "methyl radical", "spins": {"CH3": "doublet", "CH3⁺": "singlet", "CH3⁻": "singlet"}, "in_ωB97M-V_eV": {"adiabatic ionisation energy": 9.74, "adiabatic electron affinity": 0.05}}], "thresholds": [{"bond dissociation energy at 0 K": "TaMeCl4 → TaCl4 + CH3", "eV": {"ωB97M-V": 2.29, "PBE0-D3(BJ)": 2.32, "r²SCAN-D4": 2.26, "B2GP-PLYP-D3(BJ)": 2.39, "CCSD(T)": 2.33}, "agreement": "They agree on its sign, and span 0.13 eV (6% of ωB97M-V's).", "of_which_eV": {"zero-point": -0.18, "spin–orbit": -0.02}}, {"dissociative ionisation": "e⁻ + TaMeCl4 → TaCl4⁺ + CH3 + 2 e⁻", "eV": {"ωB97M-V": 9.54, "PBE0-D3(BJ)": 9.45, "r²SCAN-D4": 9.28, "B2GP-PLYP-D3(BJ)": 9.41, "CCSD(T)": 9.47}, "agreement": "They agree on its sign, and span 0.26 eV (3% of ωB97M-V's).", "of_which_eV": {"zero-point": -0.15, "spin–orbit": 0.0}, "dissociation_energy_of_TaMeCl4⁺_into_these_in_ωB97M-V_eV": 0.41}, {"dissociative ionisation": "e⁻ + TaMeCl4 → TaCl4 + CH3⁺ + 2 e⁻", "eV": {"ωB97M-V": 12.02, "PBE0-D3(BJ)": 12.31, "r²SCAN-D4": 12.41, "B2GP-PLYP-D3(BJ)": 12.16, "CCSD(T)": 12.14}, "agreement": "They agree on its sign, and span 0.39 eV (3% of ωB97M-V's).", "of_which_eV": {"zero-point": -0.13, "spin–orbit": -0.02}, "dissociation_energy_of_TaMeCl4⁺_into_these_in_ωB97M-V_eV": 2.89}, {"dissociative attachment": "e⁻ + TaMeCl4 → TaCl4⁻ + CH3", "eV": {"ωB97M-V": 0.36, "PBE0-D3(BJ)": 0.53, "r²SCAN-D4": 0.56, "B2GP-PLYP-D3(BJ)": 0.64, "CCSD(T)": 0.51}, "agreement": "They agree on its sign, and span 0.28 eV (78% of ωB97M-V's).", "of_which_eV": {"zero-point": -0.21, "spin–orbit": -0.04}, "dissociation_energy_of_TaMeCl4⁻_into_these_in_ωB97M-V_eV": 2.69}, {"dissociative attachment": "e⁻ + TaMeCl4 → TaCl4 + CH3⁻", "eV": {"ωB97M-V": 2.23, "PBE0-D3(BJ)": 2.39, "r²SCAN-D4": 2.39, "B2GP-PLYP-D3(BJ)": 2.44, "CCSD(T)": 2.28}, "agreement": "They agree on its sign, and span 0.21 eV (9% of ωB97M-V's).", "of_which_eV": {"zero-point": -0.21, "spin–orbit": -0.02}, "dissociation_energy_of_TaMeCl4⁻_into_these_in_ωB97M-V_eV": 4.56}, {"ion pair": "e⁻ + TaMeCl4 → TaCl4⁺ + CH3⁻ + e⁻", "eV": {"ωB97M-V": 9.49, "PBE0-D3(BJ)": 9.52, "r²SCAN-D4": 9.41, "B2GP-PLYP-D3(BJ)": 9.46, "CCSD(T)": 9.42}, "agreement": "They agree on its sign, and span 0.11 eV (1% of ωB97M-V's).", "of_which_eV": {"zero-point": -0.18, "spin–orbit": 0.0}}]}, {"parts": [{"species": "TaMeCl3", "name": "trichloro(methyl)tantalum", "spins": {"TaMeCl3": "doublet", "TaMeCl3⁺": "singlet", "TaMeCl3⁻": "triplet"}, "in_ωB97M-V_eV": {"adiabatic ionisation energy": 6.89, "adiabatic electron affinity": 1.47}}, {"species": "Cl", "name": "chlorine atom", "spins": {"Cl": "doublet", "Cl⁺": "triplet", "Cl⁻": "singlet"}, "in_ωB97M-V_eV": {"adiabatic ionisation energy": 12.99, "adiabatic electron affinity": 3.59}}], "thresholds": [{"bond dissociation energy at 0 K": "TaMeCl4 → TaMeCl3 + Cl", "eV": {"ωB97M-V": 3.76, "PBE0-D3(BJ)": 3.85, "r²SCAN-D4": 3.97, "B2GP-PLYP-D3(BJ)": 3.94, "CCSD(T)": 3.84}, "agreement": "They agree on its sign, and span 0.21 eV (6% of ωB97M-V's).", "of_which_eV": {"zero-point": -0.07, "spin–orbit": -0.07}}, {"dissociative ionisation": "e⁻ + TaMeCl4 → TaMeCl3⁺ + Cl + 2 e⁻", "eV": {"ωB97M-V": 10.65, "PBE0-D3(BJ)": 10.63, "r²SCAN-D4": 10.65, "B2GP-PLYP-D3(BJ)": 10.65, "CCSD(T)": 10.65}, "agreement": "They agree on its sign, and span 0.02 eV (0% of ωB97M-V's).", "of_which_eV": {"zero-point": -0.05, "spin–orbit": -0.06}, "dissociation_energy_of_TaMeCl4⁺_into_these_in_ωB97M-V_eV": 1.52}, {"dissociative ionisation": "e⁻ + TaMeCl4 → TaMeCl3 + Cl⁺ + 2 e⁻", "eV": {"ωB97M-V": 16.75, "PBE0-D3(BJ)": 16.83, "r²SCAN-D4": 17.0, "B2GP-PLYP-D3(BJ)": 16.83, "CCSD(T)": 16.74}, "agreement": "They agree on its sign, and span 0.26 eV (2% of ωB97M-V's).", "of_which_eV": {"zero-point": -0.07, "spin–orbit": -0.04}, "dissociation_energy_of_TaMeCl4⁺_into_these_in_ωB97M-V_eV": 7.62}, {"dissociative attachment": "e⁻ + TaMeCl4 → TaMeCl3⁻ + Cl", "eV": {"ωB97M-V": 2.29, "PBE0-D3(BJ)": 2.49, "r²SCAN-D4": 2.68, "B2GP-PLYP-D3(BJ)": 2.62, "CCSD(T)": 2.44}, "agreement": "They agree on its sign, and span 0.39 eV (17% of ωB97M-V's).", "of_which_eV": {"zero-point": -0.11, "spin–orbit": -0.08}, "dissociation_energy_of_TaMeCl4⁻_into_these_in_ωB97M-V_eV": 4.62}, {"dissociative attachment": "e⁻ + TaMeCl4 → TaMeCl3 + Cl⁻", "eV": {"ωB97M-V": 0.18, "PBE0-D3(BJ)": 0.33, "r²SCAN-D4": 0.4, "B2GP-PLYP-D3(BJ)": 0.43, "CCSD(T)": 0.32}, "agreement": "They agree on its sign, and span 0.25 eV (139% of ωB97M-V's).", "of_which_eV": {"zero-point": -0.07, "spin–orbit": -0.03}, "dissociation_energy_of_TaMeCl4⁻_into_these_in_ωB97M-V_eV": 2.5}, {"ion pair": "e⁻ + TaMeCl4 → TaMeCl3⁺ + Cl⁻ + e⁻", "eV": {"ωB97M-V": 7.06, "PBE0-D3(BJ)": 7.11, "r²SCAN-D4": 7.08, "B2GP-PLYP-D3(BJ)": 7.14, "CCSD(T)": 7.13}, "agreement": "They agree on its sign, and span 0.08 eV (1% of ωB97M-V's).", "of_which_eV": {"zero-point": -0.05, "spin–orbit": -0.02}}]}], "notes": ["In ωB97M-V the lowest dissociative ionisation here is e⁻ + TaMeCl4 → TaCl4⁺ + CH3 + 2 e⁻, at 9.54 eV. It's the lowest in the other methods too.", "In ωB97M-V the lowest dissociative attachment here is e⁻ + TaMeCl4 → TaMeCl3 + Cl⁻, at 0.18 eV. It's the lowest in the other methods too."]}, "structures": [{"species": "TaMeCl4", "spin": "singlet", "in_ωB97X-D3(BJ)": {"parts": [{"part": "Ta", "count": 1, "Hirshfeld_charge_e": 0.63}, {"part": "Me", "count": 1, "distances_Å": {"Ta–C": 2.134}, "Hirshfeld_charge_e": -0.09}, {"part": "Cl", "count": 2, "distances_Å": {"Ta–Cl": 2.278}, "Hirshfeld_charge_e": -0.12}, {"part": "Cl", "count": 2, "distances_Å": {"Ta–Cl": 2.312}, "Hirshfeld_charge_e": -0.15}], "angles_degrees": {"C–Ta–Cl": [85, 88, 117], "Cl–Ta–Cl": [91, 92, 126, 173]}, "zero_point_energy_eV": 1.121, "atoms_Å": "Ta 0.000 0.000 0.000; C 0.464 -0.833 1.909; H -0.036 -0.231 2.674; H 1.542 -0.719 2.059; H 0.184 -1.879 2.011; Cl 1.646 -0.041 -1.574; Cl -0.741 -2.095 -0.640; Cl 0.818 1.979 0.879; Cl -2.079 0.891 -0.253"}}, {"species": "TaMeCl4⁺", "spin": "doublet", "⟨S²⟩_in_ωB97M-V": 0.75, "starts_relaxed": {"by the learned potential": 19, "by DFT": 2}, "in_ωB97X-D3(BJ)": {"parts": [{"part": "Ta", "count": 1, "Hirshfeld_charge_e": 0.7, "Hirshfeld_spin": 0.12}, {"part": "Me", "count": 1, "distances_Å": {"Ta–C": 2.762}, "Hirshfeld_charge_e": 0.17, "Hirshfeld_spin": 0.75}, {"part": "Cl", "count": 4, "distances_Å": {"Ta–Cl": 2.212}, "Hirshfeld_charge_e": 0.04, "Hirshfeld_spin": 0.03}], "angles_degrees": {"C–Ta–Cl": [78, 79, 180], "Cl–Ta–Cl": [101, 102, 116]}, "zero_point_energy_eV": 1.089, "atoms_Å": "Ta 0.000 0.000 0.000; C -0.727 -0.681 2.576; H -0.912 0.319 2.953; H 0.193 -1.174 2.870; H -1.584 -1.301 2.335; Cl 0.580 0.551 -2.062; Cl 0.170 -2.214 -0.058; Cl 1.542 1.069 1.188; Cl -2.061 0.819 0.116"}}, {"species": "TaMeCl4⁻", "spin": "doublet", "⟨S²⟩_in_ωB97M-V": 0.75, "starts_relaxed": {"by the learned potential": 19, "by DFT": 3}, "in_ωB97X-D3(BJ)": {"parts": [{"part": "Ta", "count": 1, "Hirshfeld_charge_e": 0.43, "Hirshfeld_spin": 0.79}, {"part": "Me", "count": 1, "distances_Å": {"Ta–C": 2.146}, "Hirshfeld_charge_e": -0.22, "Hirshfeld_spin": 0.04}, {"part": "Cl", "count": 2, "distances_Å": {"Ta–Cl": 2.417}, "Hirshfeld_charge_e": -0.34, "Hirshfeld_spin": 0.07}, {"part": "Cl", "count": 1, "distances_Å": {"Ta–Cl": 2.348}, "Hirshfeld_charge_e": -0.27, "Hirshfeld_spin": 0.04}, {"part": "Cl", "count": 1, "distances_Å": {"Ta–Cl": 2.347}, "Hirshfeld_charge_e": -0.25, "Hirshfeld_spin": 0.0}], "angles_degrees": {"C–Ta–Cl": [89, 110, 115], "Cl–Ta–Cl": [90, 134, 179]}, "zero_point_energy_eV": 1.08, "atoms_Å": "Ta 0.000 0.000 0.000; C 1.348 1.493 0.748; H 1.777 1.901 -0.181; H 0.854 2.314 1.274; H 2.171 1.088 1.343; Cl 1.784 -1.628 0.114; Cl -1.100 -1.061 1.782; Cl -1.750 1.665 -0.101; Cl -0.063 -0.221 -2.336"}}], "notes_on_the_results": {"doubts": ["The singlet of TaCl4⁻ lies too close to its triplet to be sure of its spin.", "The singlet of TaMeCl3⁻ lies too close to its triplet to be sure of its spin."]}, "run_times": ["ωB97X-D3(BJ) relaxations of a neutral species, with its vibrations, and its single points in four functionals and with spin–orbit coupling, and its ions at that structure, its Hartree–Fock orbitals and its dipole in small fields, in PySCF, 3 runs (5 to 9 atoms): 790 to 905 s each on 8 vCPUs (AMD EPYC).", "CCSD(T) in a quadruple-zeta basis, in PySCF, 6 runs (9 atoms): 659 to 5,475 s each on 32 vCPUs (AMD EPYC, Intel Xeon).", "search over the ions' shapes, conformers and spins, with the learned potential OrbMol-v2, 4 runs (4 to 9 atoms): 24 to 43 s each on 4 vCPUs (AMD EPYC, Intel Xeon).", "ωB97X-D3(BJ) relaxations of a cation, with its vibrations, and its single points in four functionals and with spin–orbit coupling, in PySCF, 3 runs (5 to 9 atoms): 286 to 1,393 s each on 8 vCPUs (AMD EPYC).", "ωB97X-D3(BJ) relaxations of an anion, with its vibrations, and its single points in four functionals and with spin–orbit coupling, in PySCF, 3 runs (5 to 9 atoms): 1,061 to 1,577 s each on 8 vCPUs (AMD EPYC).", "CCSD(T) in a quadruple-zeta basis, in PySCF, 12 runs (5 to 8 atoms): 267 to 4,240 s each on 16 vCPUs (AMD EPYC, Intel Xeon).", "ωB97X-D3(BJ) relaxations of a neutral species, with its vibrations, and its single points in four functionals and with spin–orbit coupling, and its ions at that structure, its Hartree–Fock orbitals and its dipole in small fields, in PySCF, 2 runs (1 to 4 atoms): 20 to 35 s each on 4 vCPUs (AMD EPYC).", "CCSD(T) in a quadruple-zeta basis, in PySCF, 6 runs (1 to 4 atoms): 6 to 14 s each on 4 vCPUs (AMD EPYC).", "ωB97X-D3(BJ) relaxations of a cation, with its vibrations, and its single points in four functionals and with spin–orbit coupling, in PySCF, 2 runs (1 to 4 atoms): 14 to 17 s each on 4 vCPUs (AMD EPYC).", "ωB97X-D3(BJ) relaxations of an anion, with its vibrations, and its single points in four functionals and with spin–orbit coupling, in PySCF, 2 runs (1 to 4 atoms): 13 to 29 s each on 4 vCPUs (AMD EPYC)."]}